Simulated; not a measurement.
{"formula": "Cu5Au", "space_group": "Cm", "property": "Bader charges", "method": {"name": "r²SCAN, with Bader's analysis of the density", "program": "our DFT code", "known_error": "In our tests on over 100 crystals, our DFT code's and VASP's mean charges of an element differed by 0.01 e in the median, and by about 0.3 e at most, in perchlorates, where our DFT code's match a calculation with all the electrons."}, "notes": ["Sites are numbered by element in the order of the structure's list, and are given only where an element's atoms differ by 0.05 e or more.", "A Bader charge is not an oxidation state: in a salt it's usually smaller, and in an alloy it also counts how the atoms share the space.", "Our own script averages the atoms' charges, and gives any maximum of the density on a bond between two like atoms of a non-metal or metalloid to those atoms.", "Electrons between the atoms, as in an electride, count as an atom's unless the density has a maximum there.", "The values leave out spin–orbit coupling."], "caution": "The crystal's structure or ground state is in some doubt; see the notes after the results.", "structure": {"cell": {"a": 9.605, "b": 2.678, "c": 6.131, "beta": 106.53}, "sites": [["Cu", "2a", 0, 0, 0], ["Cu", "2a", 0.0448, 0, 0.6166], ["Cu", "2a", 0.3268, 0, 0.6824], ["Cu", "2a", 0.6554, 0, 0.3527], ["Cu", "2a", 0.7035, 0, 0.9233], ["Au", "2a", 0.3718, 0, 0.2684]], "relaxed_in": "r²SCAN", "starting_structure": "a calculated one from the Alexandria database"}, "values": {"mean_charges_e": {"Cu": 0.09, "Au": -0.45}, "charges_of_unlike_sites_e": {"Cu1": 0.08, "Cu2": 0.08, "Cu3": 0.05, "Cu4": 0.14, "Cu5": 0.09}, "mean_basin_volumes_Å3": {"Cu": 11.6, "Au": 17.4}}, "ground_state": {"method": "r²SCAN", "program": "our DFT code", "energy_above_hull_meV_per_atom": 47, "magnetic_order": "none"}, "notes_on_the_results": {"notes": ["The remaining notes are on the crystal's structure and ground state.", "Another structure of this formula, one from Alexandria in space group Cmmm, lies 37 meV per atom below the crystal."]}, "run_times": {"this_property": ["Our DFT code, r²SCAN single point with Bader charges (6 atoms, 1,152 k-points): 1.8 min on 4 vCPUs (Intel Xeon)."]}}